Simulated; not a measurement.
{"formula": "Al2SiO4(OH)2", "space_group": "Pnma", "property": "the elastic constants, and the bulk, shear and Young's moduli, in HSE06", "method": {"name": "small strains in HSE06, starting from the crystal as relaxed in HSE06", "program": "dft", "run_in": "HSE06", "in_general": "The crystal is relaxed in HSE06, with D3 dispersion if its ground state is in HSE06+D3 or has layers, chains or molecules, and strained slightly along each independent direction, in its magnetic order. Each cell's atoms are relaxed on a coarse k-mesh, and r²SCAN's change of stress on a fine one corrects for that, except in magnetic, correlated or nearly gapless insulators. The moduli are Hill's means at 0 K. The DFT code relaxes the crystal and each strained cell's atoms, and gives the stresses. Our own scripts combine them and fit the constants.", "caveats": ["The real crystal has each H in one of two places at random. This is an ordered model of it."]}, "values": {"bulk_modulus_in_HSE06_in_GPa": null, "shear_modulus_in_HSE06_in_GPa": null, "Young's_modulus_in_HSE06_in_GPa": null}, "structure": {"cell": {"a": 8.951, "b": 8.538, "c": 4.672}, "sites": [["Al", "8d", 0.1301, 0.0809, 0.0956], ["H", "8d", 0.221, 0.1339, 0.5526], ["Si", "4c", 0.4392, 0.25, 0.8971], ["O", "4c", 0.0305, 0.25, 0.2977], ["O", "4c", 0.2547, 0.25, 0.9324], ["O", "8d", 0.008, 0.5955, 0.2109], ["O", "8d", 0.2487, 0.5616, 0.9071]], "relaxed_in": "HSE06", "starting_structure": "a calculated one from the Open Quantum Materials Database"}, "notes_on_the_results": {"notes": ["There are no elastic constants in HSE06. The strained cells are first relaxed in r²SCAN, from HSE06's structure. There a strain of about 1% moves atoms by up to 0.58 Å, too far for the stresses to be taken as linear in it. So in that functional, and at that lattice, the crystal is very soft along that motion, or unstable. Atoms of the site H move furthest, one of them roughly along [110], under the strain ε₃ = +1%, ε₆ = −1.5% (x along a and y in the plane of a and b)."]}, "run_times": {"this_calculation": ["r²SCAN relaxation in a fixed cell for the elastic constants, 7 runs (44 atoms, 54 k-points): from 13 s (5 steps) to 37 s (14 steps) on 16 vCPUs (AMD EPYC), summing to 3.1 min."]}}